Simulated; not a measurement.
{"material": "amorphous SiO₂/largely crystalline HfO₂ with an oxide layer of 75% Pb and 25% Cs", "family": "dipole layers between amorphous silica and largely crystalline hafnia", "design": {"dopant": "Cs", "codopant": "Pb", "share": 75}, "added_cations_1e14_per_cm2": {"Cs": 1.81, "Pb": 5.44}, "method": "Learned potentials made this structure. NEP89 quenched the two films, and PET-MAD relaxed them, and then, with every mass set to 25 u, melted the middle of the stack at 5000 K, held it at 3200 K for 4.5 ps, cooled it to 1400 K in 9 ps and then to 100 K, and relaxed it. r²SCAN at 500 eV (PAW, Γ point, dipole correction) then relaxed it for up to 12 steps, towards 0.12 eV/Å. Atoms tagged 0 stayed where the potentials put them, and those tagged 2 moved as one body. The undoped stacks' and crystalline oxides' values were calculated beforehand in the DFT code, with the same PAW files. A threshold shift is the vacuum step of a blank, which is the same stack with a layer of HfO₂, less this stack's.", "check_against_measurements": "This method missed its check: for six elements, differences between mean shifts were 0.32 V off, where 0.25 was allowed and predicting no change gives 0.44. That supports a large change's direction, and not its size. The other quantities are unchecked. No measured shift was compared for Cs. No measured shift was compared for Pb.", "limits": "There is no silicon channel, gate metal or fixed charge, and the layer was put at the interface by hand. The potentials have no explicit long-range electrostatics. PET-MAD's energies favour large dipoles more than r²SCAN's do, so it probably exaggerates differences between layers. The slab's free faces can set its gap. The melt's height is fixed by an assumed volume for each oxide, which the added thickness mostly repeats.", "note": "This is one small glass. Its step scatters from glass to glass by 0.6 to 1.2 V, depending on the layer, so only the mean of many is a prediction. A state's shares are as the DFT code divides it among the atoms, and another division would give other shares.", "zero_of_the_shifts": "The blank only adds HfO₂ to HfO₂, which should shift nothing, yet its vacuum step lies 0.26 ± 0.05 V from that of the stack with no layer, for an unknown cause. So the zero of these shifts is unsure by about that much, and those from the blank were mostly more negative than the measured ones.", "threshold_shift_of_all_cells_V": {"mean": -1.32, "standard_error": 0.08, "cells": 127, "mean_from_the_stack_with_no_layer": -1.052}, "r2SCAN": {"vacuum_step_hafnia_less_silica_eV": -0.185, "slab_gap_eV": 2.494, "highest_filled_state_shares": {"O": 0.93, "Si": 0.06, "Hf": 0.0, "Pb": 0.0, "Cs": 0.01}, "lowest_empty_state_shares": {"O": 0.38, "Si": 0.02, "Hf": 0.0, "Pb": 0.6, "Cs": 0.0}, "threshold_shift_V": -1.441, "largest_force_left_eV_per_angstrom": 0.091, "dopants": {"Cs": {"effective_coordination_number": 6.49, "oxygen_bond_angstrom": 3.167, "share_of_its_oxygens_on_Si": 0.6, "share_of_its_oxygens_on_Hf": 0.6}, "Pb": {"effective_coordination_number": 3.61, "oxygen_bond_angstrom": 2.384, "share_of_its_oxygens_on_Si": 0.35, "share_of_its_oxygens_on_Hf": 0.65}}, "Si_O_Si_bridges": 44, "oxygens_on_one_Si": 8, "O_O_bonds": 0}, "structure_from_the_learned_potentials": {"cell_angstrom": [10.5, 10.5, 30.0], "elements": "O Si O O O O O O O O O O O Si Si Si O O Si Si O O O O Si Si O Si Si O Si O Si O O O O Si O Si Si O O O Si O O O O O Si O O O O O O O Si O Si O Si O O Si Si Si Si O O O O Hf O O O Hf O O O Hf O O Hf O O Hf Hf O O Hf O O O O Hf O O O O Hf Hf O Hf O Hf Hf O Hf O O O Hf O O Hf O O Hf O O O Hf Hf O Hf O O O O Hf Hf O O Hf O O O O O Hf O O Pb O O O O O O Pb Pb Pb Pb Cs Pb O Cs", "tags": "100110001110111100110010000011100110110001111101011010011110000111001100121121222111221122211111122121222221211212221121221121112212211221112221111111111111111", "positions_angstrom": [[3.457, 0.322, 14.191], [8.002, 7.991, 6.159], [7.133, 3.147, 7.53], [8.053, 6.449, 9.529], [1.456, 6.215, 10.757], [8.863, 3.274, 5.622], [6.727, 7.056, 5.773], [1.797, 2.548, 8.609], [10.055, 0.18, 11.8], [3.701, 5.055, 10.74], [1.042, 8.678, 11.364], [3.029, 1.208, 6.695], [8.264, 3.96, 13.851], [3.386, 1.469, 13.089], [8.391, 2.347, 13.676], [3.542, 6.45, 13.982], [7.755, 9.486, 5.498], [6.931, 1.698, 5.274], [5.027, 5.115, 11.624], [2.973, 3.606, 15.242], [6.109, 5.636, 7.906], [7.339, 0.576, 7.634], [0.12, 2.474, 10.652], [2.779, 5.827, 8.511], [5.842, 5.8, 6.318], [6.678, 1.872, 8.401], [9.803, 2.257, 8.078], [6.895, 0.259, 6.075], [4.658, 8.916, 9.604], [1.444, 3.308, 15.733], [1.061, 7.179, 12.005], [10.271, 7.116, 8.29], [10.006, 3.238, 6.76], [9.994, 2.279, 13.194], [4.717, 5.924, 12.984], [5.298, 10.439, 6.077], [6.094, 5.952, 10.741], [6.084, 2.164, 11.56], [10.113, 4.796, 7.206], [2.876, 5.554, 6.911], [8.895, 7.682, 8.949], [6.754, 2.05, 10.042], [0.312, 8.361, 17.434], [5.212, 9.757, 10.778], [0.004, 9.67, 10.618], [4.679, 1.509, 12.056], [8.03, 8.326, 7.744], [5.827, 3.75, 11.854], [1.516, 6.285, 6.326], [3.375, 2.938, 13.822], [0.353, 1.578, 12.023], [4.183, 9.732, 8.243], [7.326, 1.766, 12.564], [0.881, 2.665, 6.11], [4.234, 6.1, 6.188], [9.265, 8.778, 10.069], [3.935, 3.205, 16.456], [3.518, 7.765, 10.093], [2.893, 6.285, 10.014], [3.01, 3.944, 6.718], [10.464, 6.344, 6.867], [6.355, 4.455, 5.503], [4.367, 0.51, 7.281], [10.118, 6.613, 12.498], [0.543, 0.2, 9.434], [6.413, 6.481, 9.243], [2.219, 2.569, 7.029], [7.271, 3.165, 5.918], [0.444, 1.833, 9.177], [5.81, 7.908, 8.984], [9.401, 7.14, 5.86], [5.075, 1.674, 8.183], [4.129, 0.024, 20.315], [9.155, 10.269, 24.299], [0.359, 7.344, 21.05], [7.412, 7.566, 21.077], [5.655, 8.806, 22.905], [5.627, 6.208, 20.584], [2.155, 1.029, 22.719], [2.156, 3.554, 22.907], [7.406, 1.063, 24.674], [0.326, 8.575, 19.418], [2.924, 5.199, 14.83], [1.795, 9.908, 19.678], [7.404, 7.687, 23.195], [3.904, 6.313, 24.666], [4.674, 5.538, 17.603], [3.886, 3.809, 18.466], [2.156, 10.271, 24.3], [3.906, 9.121, 24.726], [9.153, 1.023, 22.716], [3.682, 8.794, 19.531], [9.025, 7.19, 18.931], [0.59, 2.099, 21.052], [2.457, 2.212, 18.736], [9.298, 8.774, 15.167], [5.631, 1.512, 20.513], [3.906, 1.063, 24.67], [2.156, 8.804, 22.908], [7.268, 5.133, 20.166], [5.656, 6.28, 22.714], [1.931, 5.782, 20.497], [3.905, 2.438, 23.199], [9.155, 3.549, 22.91], [5.655, 5.022, 24.295], [7.402, 3.873, 24.725], [3.904, 7.69, 23.197], [2.31, 1.231, 20.541], [7.404, 9.121, 24.722], [9.225, 10.477, 16.087], [3.84, 2.409, 21.133], [0.406, 3.87, 24.725], [5.424, 2.678, 18.914], [5.656, 10.272, 24.299], [9.157, 8.8, 22.907], [0.402, 6.311, 24.675], [9.006, 5.992, 20.624], [4.255, 7.382, 15.077], [9.159, 6.273, 22.714], [7.569, 8.858, 19.422], [2.15, 6.278, 22.716], [3.906, 3.872, 24.725], [9.32, 9.645, 20.111], [9.021, 7.505, 16.716], [0.405, 7.684, 23.2], [10.004, 5.808, 16.317], [5.17, 7.267, 16.94], [3.956, 5.054, 20.248], [0.406, 9.12, 24.726], [7.405, 6.314, 24.666], [6.73, 0.035, 19.747], [2.155, 5.022, 24.298], [7.404, 2.436, 23.2], [0.135, 4.876, 20.392], [2.243, 7.068, 13.166], [0.406, 2.435, 23.199], [5.655, 3.555, 22.904], [7.074, 7.057, 16.511], [5.691, 7.73, 19.072], [0.393, 0.718, 16.65], [5.658, 1.029, 22.718], [9.155, 5.021, 24.299], [0.403, 1.061, 24.67], [3.886, 8.778, 17.52], [8.838, 4.996, 11.58], [1.934, 1.431, 12.275], [8.275, 1.423, 15.008], [7.311, 2.381, 21.153], [8.215, 9.476, 17.517], [2.128, 7.341, 19.227], [1.993, 4.84, 18.514], [0.069, 4.772, 14.452], [1.851, 6.663, 16.984], [0.575, 3.15, 17.929], [2.724, 0.41, 16.399], [6.226, 9.232, 13.249], [9.079, 1.466, 20.18], [3.999, 7.555, 21.094], [7.287, 3.898, 16.98]]}, "structure_after_r2SCAN": {"cell_angstrom": [10.5, 10.5, 30.0], "elements": "O Si O O O O O O O O O O O Si Si Si O O Si Si O O O O Si Si O Si Si O Si O Si O O O O Si O Si Si O O O Si O O O O O Si O O O O O O O Si O Si O Si O O Si Si Si Si O O O O Hf O O O Hf O O O Hf O O Hf O O Hf Hf O O Hf O O O O Hf O O O O Hf Hf O Hf O Hf Hf O Hf O O O Hf O O Hf O O Hf O O O Hf Hf O Hf O O O O Hf Hf O O Hf O O O O O Hf O O Pb O O O O O O Pb Pb Pb Pb Cs Pb O Cs", "tags": "100110001110111100110010000011100110110001111101011010011110000111001100121121222111221122211111122121222221211212221121221121112212211221112221111111111111111", "positions_angstrom": [[3.418, 0.546, 14.235], [8.002, 7.991, 6.159], [7.133, 3.147, 7.53], [8.033, 6.463, 9.523], [1.392, 6.301, 10.676], [8.863, 3.274, 5.622], [6.727, 7.056, 5.773], [1.797, 2.548, 8.609], [10.016, 0.254, 11.77], [3.621, 5.112, 10.803], [1.042, 8.784, 11.272], [3.029, 1.208, 6.695], [8.21, 4.152, 13.651], [3.335, 1.645, 13.097], [8.327, 2.531, 13.604], [3.501, 6.65, 13.89], [7.755, 9.486, 5.498], [6.931, 1.698, 5.274], [4.986, 5.2, 11.629], [2.874, 3.874, 15.166], [6.109, 5.636, 7.906], [7.339, 0.576, 7.634], [0.098, 2.533, 10.628], [2.779, 5.827, 8.511], [5.842, 5.8, 6.318], [6.678, 1.872, 8.401], [9.803, 2.257, 8.078], [6.895, 0.259, 6.075], [4.663, 8.933, 9.605], [1.348, 3.551, 15.632], [1.037, 7.296, 11.916], [10.271, 7.116, 8.29], [10.006, 3.238, 6.76], [9.925, 2.382, 13.148], [4.716, 6.032, 12.985], [5.298, 10.439, 6.077], [6.014, 6.029, 10.705], [6.032, 2.25, 11.535], [10.113, 4.796, 7.206], [2.876, 5.554, 6.911], [8.895, 7.682, 8.949], [6.732, 2.09, 10.03], [0.087, 8.785, 17.252], [5.204, 9.783, 10.778], [-0.043, 9.742, 10.585], [4.614, 1.627, 12.035], [8.03, 8.326, 7.744], [5.794, 3.836, 11.815], [1.516, 6.285, 6.326], [3.311, 3.148, 13.773], [0.307, 1.656, 12.016], [4.183, 9.732, 8.243], [7.28, 1.866, 12.53], [0.881, 2.665, 6.11], [4.234, 6.1, 6.188], [9.236, 8.812, 10.046], [3.838, 3.585, 16.401], [3.525, 7.782, 10.069], [2.863, 6.322, 10.006], [3.01, 3.944, 6.718], [10.464, 6.344, 6.867], [6.355, 4.455, 5.503], [4.367, 0.51, 7.281], [10.102, 6.749, 12.432], [0.509, 0.243, 9.4], [6.394, 6.518, 9.227], [2.219, 2.569, 7.029], [7.271, 3.165, 5.918], [0.438, 1.865, 9.177], [5.815, 7.95, 8.946], [9.401, 7.14, 5.86], [5.075, 1.674, 8.183], [3.911, 0.524, 20.141], [8.936, 10.816, 24.134], [0.154, 7.872, 20.884], [7.196, 8.083, 20.918], [5.436, 9.352, 22.74], [5.422, 6.72, 20.442], [1.936, 1.575, 22.554], [1.937, 4.1, 22.742], [7.187, 1.609, 24.509], [0.114, 9.072, 19.241], [2.789, 5.452, 14.724], [1.585, 10.396, 19.507], [7.185, 8.234, 23.03], [3.685, 6.86, 24.501], [4.472, 5.966, 17.51], [3.678, 4.259, 18.419], [1.937, 10.817, 24.135], [3.687, 9.668, 24.561], [8.934, 1.569, 22.551], [3.468, 9.288, 19.359], [8.817, 7.655, 18.775], [0.377, 2.616, 20.873], [2.246, 2.69, 18.608], [9.114, 9.07, 15.024], [5.428, 1.993, 20.367], [3.687, 1.61, 24.505], [1.937, 9.35, 22.743], [7.051, 5.642, 20.052], [5.437, 6.826, 22.548], [1.717, 6.307, 20.366], [3.686, 2.985, 23.034], [8.936, 4.095, 22.745], [5.436, 5.569, 24.13], [7.183, 4.419, 24.56], [3.685, 8.236, 23.032], [2.099, 1.709, 20.405], [7.185, 9.668, 24.557], [9.148, 10.756, 16.003], [3.622, 2.927, 20.95], [0.188, 4.416, 24.56], [5.26, 3.178, 18.788], [5.437, 10.818, 24.134], [8.938, 9.347, 22.742], [0.184, 6.858, 24.51], [8.79, 6.497, 20.483], [4.158, 7.651, 14.946], [8.94, 6.819, 22.549], [7.356, 9.354, 19.259], [1.931, 6.824, 22.551], [3.687, 4.419, 24.56], [9.111, 10.144, 19.923], [8.814, 7.825, 16.585], [0.186, 8.23, 23.035], [9.835, 6.139, 16.206], [5.004, 7.663, 16.832], [3.733, 5.574, 20.136], [0.187, 9.666, 24.562], [7.186, 6.86, 24.501], [6.501, 0.525, 19.544], [1.936, 5.568, 24.133], [7.185, 2.982, 23.035], [-0.071, 5.401, 20.247], [2.256, 7.252, 13.012], [0.187, 2.982, 23.034], [5.436, 4.102, 22.74], [6.882, 7.373, 16.352], [5.49, 8.207, 18.906], [0.292, 1.03, 16.581], [5.439, 1.576, 22.553], [8.936, 5.567, 24.134], [0.184, 1.607, 24.506], [3.676, 9.193, 17.34], [8.955, 5.019, 11.484], [1.883, 1.544, 12.283], [8.176, 1.736, 14.999], [7.107, 2.874, 20.994], [7.982, 9.832, 17.341], [1.92, 7.833, 19.049], [1.786, 5.324, 18.363], [-0.026, 5.035, 14.423], [1.692, 7.134, 16.829], [0.364, 3.632, 17.818], [2.61, 0.86, 16.429], [6.17, 9.415, 13.327], [8.873, 1.977, 20.026], [3.782, 8.088, 20.926], [6.947, 4.216, 16.663]]}, "run_times": ["melt and quench of 2 cells with the learned potential PET-MAD, 64 runs (159 atoms): 3,173 to 6,071 s each on 4 vCPUs (AMD EPYC).", "r²SCAN relaxation, 127 runs (159 atoms): 117 to 1,198 s each on 16 vCPUs (AMD EPYC, Intel Xeon).", "HSE06 single point, 4 runs (159 atoms): 474 to 796 s each on 16 vCPUs (AMD EPYC, Intel Xeon)."]}